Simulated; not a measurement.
{"formula": "Sr3MgGa3", "space_group": "Cmcm", "property": "Bader charges", "method": {"name": "r²SCAN, with Bader's analysis of the density", "program": "our DFT code", "known_error": "In our tests on over 100 crystals, our DFT code's and VASP's mean charges of an element differed by 0.01 e in the median, and by about 0.3 e at most, in perchlorates, where our DFT code's match a calculation with all the electrons."}, "notes": ["Sites are numbered by element in the order of the structure's list, and are given only where an element's atoms differ by 0.05 e or more.", "A Bader charge is not an oxidation state: in a salt it's usually smaller, and in an alloy it also counts how the atoms share the space.", "Our own script averages the atoms' charges, and gives any maximum of the density on a bond between two like atoms of a non-metal or metalloid to those atoms.", "Electrons between the atoms, as in an electride, count as an atom's unless the density has a maximum there."], "caution": "The crystal's structure or ground state is in some doubt; see the notes after the results.", "structure": {"cell": {"a": 4.72, "b": 11.716, "c": 14.991}, "sites": [["Sr", "4c", 0, 0.0038, 0.25], ["Sr", "8f", 0, 0.2816, 0.6057], ["Mg", "4a", 0, 0, 0], ["Ga", "4c", 0, 0.3048, 0.25], ["Ga", "8f", 0, 0.4235, 0.0954]], "relaxed_in": "r²SCAN", "starting_structure": "a calculated one from the Alexandria database"}, "values": {"mean_charges_e": {"Sr": 1.28, "Mg": 0.99, "Ga": -1.61}, "charges_of_unlike_sites_e": {"Ga1": -1.3, "Ga2": -1.76}, "mean_basin_volumes_Å3": {"Sr": 22.9, "Mg": 15.9, "Ga": 40.9}}, "ground_state": {"method": "r²SCAN", "program": "our DFT code", "energy_above_hull_meV_per_atom": 73, "magnetic_order": "ferrimagnetic", "kind_of_order_is_decided_in_this_method": false}, "notes_on_the_results": {"notes": ["The remaining notes are on the crystal's structure and ground state.", "DFT often gives a metal weak moments that the real one lacks, so this one's may not be real."]}, "run_times": {"this_property": ["Our DFT code, r²SCAN single point with Bader charges, 2 runs (14 atoms, 288 k-points, spin-polarised): 89 s to 2.1 min each on 16 vCPUs (AMD EPYC)."]}}